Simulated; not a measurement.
{"subject": "Diffusion of N as an interstitial along the coincidence interface of Si-terminated CoSi2(111) with Ru(0001)", "series": ["Interstitials diffusing along the coincidence interface of Si-terminated CoSi2(111) with Ru(0001), in which the moving element changes", "Diffusion of N as an interstitial along interfaces of CoSi2 (fluorite), in which the liner or cap changes"], "method": "Plane-wave PAW r²SCAN in our DFT code, at a cutoff of 510 eV, with no spin–orbit coupling, zero-point energy, tunnelling or entropy. The periodic cell has 157 sites and one defect, 9.9 Å from its images. Its size is fixed, as are the atoms at its second interface, 15.3 Å away through the CoSi2 and 8.5 Å on the other side. The perfect crystal's cell has 96 sites, and meshes that are about as dense. A learned potential proposed the defect's forms and the hops between them, some of several atoms at once, from 4.5 Å into the CoSi2, where heights are negative, to 1.0 Å beyond the interface. The guest wasn't tried on the sites of the Ru or inside that, where it may lie lower. An optimiser of ours then relaxed on r²SCAN's forces the forms that might be lowest, and the forms and saddles of the lowest routes, aiming at 0.03 eV/Å, on 4 k-points and with a Gaussian smearing of 0.25 eV. Those runs had no spin. Hops in which atoms pass from site to site in a ring round the cell, or that take an antisite about half its width from the rest of the defect, were left out. Each relaxed hop was traced from end to end, in steps that move no atom by more than about 1 Å, so a short one may have no points but its ends and its top. No frequencies were calculated. Each energy is a single point on 27 k-points, with a search for lower electronic states, extrapolated from a smearing of 0.15 eV. There the program solves a few k-points and interpolates to the rest, and the search's trials take a coarser mesh. The other methods are such single points on r²SCAN's deciding structures, on 27 k-points, scaled to their own volume of CoSi2: PBEsol (480 eV, lengths × 0.9993) and RPBE (480 eV, lengths × 1.0144). Lengths, charges and moments are r²SCAN's. A route is a chain of hops that carries N on without end, at least partly along the named direction, and its migration barrier is its highest point over that defect's lowest form. Each migration barrier counts from the lowest state in its own cell, so where the interface binds the mover it can have a higher one than the crystal and still carry more.", "known_errors": "In random cases without a gap, a second search, twice as hard and on another potential, changed the easiest direction's value by 0.03 eV on average (2% of the mean value), and by over 0.1 eV in 4 of 32, and the other direction's by 0.02 eV on average (1% of the mean value), and by over 0.1 eV in 3 of 32. In tests, mostly of metals' grain boundaries, a new search in a cell of about twice the area changed the easiest direction's value by 0.15 eV on average (8% of the mean value), and by over 0.1 eV in 7 of 12, and the other direction's by 0.13 eV on average (6% of the mean value), and by over 0.1 eV in 3 of 11. One ordered boundary or interface at 0 K isn't a real one, which is more disordered and has many routes. ", "lab_check": "This sort missed its lab check, of activation energies along wires' interfaces. Differences between liners or caps were off by 0.39 eV, or 128% of their measured size. Real liners and caps are often amorphous, and ours are crystals.", "clean_interface": {"method": "r²SCAN", "surface_cells_of_wire_and_partner": [7, 13], "angle_between_their_shortest_lattice_vectors_deg": 5.2, "wire_strain_percent": 0, "partner_principal_strains_percent": [2.0, 2.0], "wire_thickness_A": 15.3, "partner_thickness_A": 8.5, "wire_atoms_in_a_full_layer": 21, "wire_atoms_added_at_the_interface": 0, "wires_outer_layers": [{"atoms": 21, "spacing_from_the_partners_first_layer_A": 2.6}], "pairs_across_the_interface": {"Co-Ru": {"shortest_A": 2.7, "within_3.26_A": {"pairs_per_nm2": 17.5, "mean_A": 2.77}}, "Si-Ru": {"shortest_A": 2.28, "within_3.08_A": {"pairs_per_nm2": 29.2, "mean_A": 2.61}}}, "a_layer_of_the_wire": "It has 3 planes, over which its values are means. The outermost plane is 1.89 Å from the partner's first layer.", "work_of_separation_J_m2": 3.85, "work_of_parting_one_layer_within_the_wire_J_m2": 3.13, "found_by": "learned potentials' searches over translations and the number of the wire's formula units, with the lowest forms relaxed in r²SCAN. The orientation and termination were chosen, and the interface was kept sharp."}, "doubts": ["Some of these results are doubtful; see the notes after them."], "at_the_interface": [{"defect": "N as an interstitial", "searched": {"PET-MAD": {"starts": 107, "forms": 57, "paths": 1241}, "r²SCAN": {"forms": 16, "paths": 12, "further_tops_looked_at": 37}}, "forms": [{"form": "A", "N": {"height_A": -2.29, "neighbours_A": {"Si": [1.79, 1.81, 1.83], "Co": [1.99]}, "next_atom_beyond_those_A": 2.79, "Voronoi_volume_A3": 10.3, "Bader_charge_e": -2.24}, "atoms_between_sites": ["Co", "N"], "host_atoms_well_off_their_sites": 1, "over_the_lowest_form_eV": {"r²SCAN": 0.0}}, {"form": "B", "N": {"height_A": 0.03, "neighbours_A": {"Si": [1.76], "Ru": [1.9, 1.98, 2.03], "Co": [2.02]}, "next_atom_beyond_those_A": 2.96, "Voronoi_volume_A3": 9.1, "Bader_charge_e": -1.49}, "over_the_lowest_form_eV": {"r²SCAN": 0.03}}, {"form": "C", "N": {"height_A": -2.44, "neighbours_A": {"Si": [1.81, 1.86, 1.86], "Co": [1.88]}, "next_atom_beyond_those_A": 2.82, "Voronoi_volume_A3": 10.0, "Bader_charge_e": -2.2, "moment_muB": 0.0}, "over_the_lowest_form_eV": {"r²SCAN": 0.06}}, {"form": "D", "N": {"height_A": -2.4, "neighbours_A": {"Si": [1.75, 1.8, 1.84], "Co": [1.9]}, "next_atom_beyond_those_A": 2.62, "Voronoi_volume_A3": 9.7, "Bader_charge_e": -2.24}, "over_the_lowest_form_eV": {"r²SCAN": 0.06}}, {"form": "E", "N": {"height_A": 0.01, "neighbours_A": {"Si": [1.88], "Co": [1.9], "Ru": [1.95, 1.96, 1.99]}, "next_atom_beyond_those_A": 2.79, "Voronoi_volume_A3": 8.9, "Bader_charge_e": -1.39}, "over_the_lowest_form_eV": {"r²SCAN": 0.3}}, {"form": "F", "N": {"height_A": 1.34, "neighbours_A": {"Ru": [1.9, 1.92, 1.92, 1.92]}, "next_atom_beyond_those_A": 3.0, "Voronoi_volume_A3": 10.2, "Bader_charge_e": -0.96}, "over_the_lowest_form_eV": {"r²SCAN": 0.32}}, {"form": "G", "N": {"height_A": -0.87, "neighbours_A": {"Si": [1.78, 1.86], "Co": [2.02, 2.03], "Ru": [2.3, 2.32]}, "next_atom_beyond_those_A": 2.94, "Voronoi_volume_A3": 9.3, "Bader_charge_e": -1.85}, "over_the_lowest_form_eV": {"r²SCAN": 0.56}}, {"form": "H", "N": {"height_A": -1.12, "neighbours_A": {"Si": [1.72, 1.75], "Co": [1.86], "Ru": [2.13]}, "next_atom_beyond_those_A": 2.75, "Voronoi_volume_A3": 10.1, "Bader_charge_e": -1.96}, "over_the_lowest_form_eV": {"r²SCAN": 0.64}}], "main_hops": [{"hop": 1, "between_forms": ["G", "H"], "atoms_that_move_A": [["N", 1.5]], "N_at_the_top": {"height_A": -1.19, "neighbours_A": {"Si": [1.76, 1.81, 2.29], "Co": [1.88], "Ru": [2.21]}, "next_atom_beyond_those_A": 2.79, "Voronoi_volume_A3": 9.7, "Bader_charge_e": -1.92}, "top_over_its_two_ends_eV": {"r²SCAN": [0.38, 0.3]}, "top_over_the_lowest_form_eV": {"r²SCAN": 0.94}}, {"hop": 2, "between_forms": ["G", "C"], "atoms_that_move_A": [["N", 2.18]], "N_at_the_top": {"height_A": -1.5, "neighbours_A": {"Si": [1.75, 1.8], "Co": [1.83]}, "next_atom_beyond_those_A": 2.27, "Voronoi_volume_A3": 10.4, "Bader_charge_e": -1.93, "moment_muB": 0.05}, "top_over_its_two_ends_eV": {"r²SCAN": [0.44, 0.95]}, "top_over_the_lowest_form_eV": {"r²SCAN": 1.0}}, {"hop": 3, "between_forms": ["E", "F"], "atoms_that_move_A": [["N", 1.34]], "N_at_the_top": {"height_A": 0.33, "neighbours_A": {"Co": [1.86], "Ru": [1.87, 1.88, 1.91]}, "next_atom_beyond_those_A": 2.35, "Voronoi_volume_A3": 9.0, "Bader_charge_e": -1.06}, "top_over_its_two_ends_eV": {"r²SCAN": [0.83, 0.81]}, "top_over_the_lowest_form_eV": {"r²SCAN": 1.14}}, {"hop": 4, "between_forms": ["H", "E"], "atoms_that_move_A": [["N", 1.81], ["Si", 0.91]], "N_at_the_top": {"height_A": -0.54, "neighbours_A": {"Si": [1.71], "Co": [1.78], "Ru": [1.93, 2.08]}, "next_atom_beyond_those_A": 2.68, "Voronoi_volume_A3": 9.5, "Bader_charge_e": -1.48}, "top_over_its_two_ends_eV": {"r²SCAN": [0.73, 1.06]}, "top_over_the_lowest_form_eV": {"r²SCAN": 1.37}}], "lowest_route_along_[-101]": {"hops_in_a_repeat": 10, "repeat_A": {"[-101]": 9.4, "[1-21]": 3.26}, "highest_hop": 4, "migration_barrier_eV": {"r²SCAN": 1.37, "RPBE": 1.24}}, "lowest_route_along_[1-21]": {"hops_in_a_repeat": 10, "repeat_A": {"[-101]": 9.4, "[1-21]": 3.26}, "highest_hop": 4, "migration_barrier_eV": {"r²SCAN": 1.37, "RPBE": 1.24}}}], "result": {"along [-101]": {"migration_barrier_eV": {"r²SCAN": 1.37, "RPBE": 1.24}}, "along [1-21]": {"migration_barrier_eV": {"r²SCAN": 1.37, "RPBE": 1.24}}, "second_code": "On the same structures and the relaxations' k-points, r²SCAN gives the easiest route a migration barrier of 1.34 eV in our DFT code and 1.33 eV in VASP, 0% apart.", "log10_rates": {"about": "The common logarithm of (kT/h) exp(−E/kT), per second, with that migration barrier as E. The prefactor is assumed, and entropies and correlation are left out, so it may be off by a few powers of ten. It's for a defect that is already there.", "at_100_C": {"easiest direction": {"r²SCAN": -5.6, "RPBE": -3.9, "spread": 1.7}}, "at_400_C": {"easiest direction": {"r²SCAN": 2.9, "RPBE": 3.9, "spread": 1.0}}}}, "structures": {"of": "N as an interstitial, at the interface, relaxed in r²SCAN", "cell_A": [[9.3964, 3.255, 0.0], [-7.5171, 6.51, 0.0], [5.6379, -1.085, 23.7908]], "interface_at_z_A": 11.9, "symbols": "Si Si Si Si Si Si Si Co Co Co Co Co Co Co Si Si Si Si Si Si Si Ru Ru Ru Ru Ru Ru Ru Ru Ru Ru Ru Ru Ru Si Si Si Si Si Si Si Co Co Co Co Co Co Co Si Si Si Si Si Si Si Si Si Si Si Si Si Si Co Co Co Co Co Co Co Si Si Si Si Si Si Si Si Si Si Si Si Si Si Co Co Co Co Co Co Co Si Si Si Si Si Si Si Si Si Si Si Si Si Si Co Co Co Co Co Co Co Si Si Si Si Si Si Si Ru Ru Ru Ru Ru Ru Ru Ru Ru Ru Ru Ru Ru Ru Ru Ru Ru Ru Ru Ru Ru Ru Ru Ru Ru Ru Ru Ru Ru Ru Ru Ru Ru Ru Ru Ru Ru Ru Ru N", "lowest_form_A": [[-1.89, 5.43, 21.04], [3.79, 1.95, 21.06], [1.66, 5.5, 21.06], [7.39, 1.99, 21.03], [5.8, 5.58, 21.06], [11.48, 2.16, 21.03], [9.28, 5.62, 21.03], [5.69, 7.6, 21.93], [11.17, 4.37, 21.52], [-0.04, 4.4, 21.93], [5.6, 1.03, 21.93], [3.75, 4.34, 21.36], [9.46, 1.16, 21.52], [7.53, 4.24, 21.52], [13.09, 3.25, 22.63], [1.9, 3.27, 22.48], [7.53, 0.05, 22.63], [5.6, 3.27, 22.48], [3.75, 6.48, 22.48], [9.39, 3.26, 22.49], [7.54, 6.47, 22.63], [6.15, 7.72, 19.24], [7.74, 5.47, 19.13], [9.39, 3.26, 19.7], [3.37, 7.49, 19.08], [4.96, 5.23, 18.98], [6.66, 3.1, 19.08], [8.29, 0.73, 19.13], [2.38, 4.94, 18.98], [3.91, 2.86, 18.98], [5.48, 0.58, 19.24], [-0.38, 4.73, 19.24], [1.21, 2.44, 19.08], [12.13, 3.57, 19.13], [-5.66, 5.47, 0.36], [-0.03, 2.21, 0.36], [-1.9, 5.46, 0.12], [3.76, 2.22, 0.16], [1.86, 5.43, 0.17], [-0.02, 8.72, 0.36], [5.59, 5.46, 0.17], [1.86, 7.59, 1.07], [7.45, 4.4, 1.07], [-3.74, 4.37, 0.96], [1.89, 1.16, 1.06], [-0.04, 4.43, 0.97], [-1.94, 7.6, 0.96], [3.73, 4.37, 0.95], [9.37, 3.3, 1.8], [-1.9, 3.32, 1.8], [-3.77, 6.53, 1.77], [1.84, 3.34, 1.77], [-0.06, 6.56, 1.79], [5.58, 3.28, 1.77], [3.77, 6.53, 1.76], [-3.8, 4.42, 3.29], [1.83, 1.18, 3.34], [-0.06, 4.44, 3.29], [-1.92, 7.68, 3.29], [3.71, 4.42, 3.27], [1.83, 7.69, 3.35], [7.46, 4.44, 3.35], [3.71, 6.58, 4.05], [9.35, 3.36, 4.08], [-1.94, 3.36, 4.09], [-3.8, 6.6, 4.05], [1.81, 3.36, 4.06], [-0.05, 6.6, 4.08], [5.58, 3.35, 4.06], [3.72, 8.77, 4.78], [-0.06, 2.28, 4.84], [-1.93, 5.54, 4.84], [3.7, 2.27, 4.79], [1.82, 5.52, 4.85], [7.46, 2.27, 4.82], [5.58, 5.52, 4.86], [-1.99, 3.42, 6.37], [-3.79, 6.69, 6.34], [1.75, 3.39, 6.34], [-0.03, 6.63, 6.36], [5.56, 3.41, 6.36], [3.69, 6.62, 6.33], [9.33, 3.4, 6.35], [5.53, 5.57, 7.19], [3.76, 8.82, 7.05], [-0.14, 2.34, 7.16], [-1.93, 5.61, 7.16], [3.64, 2.37, 7.07], [1.83, 5.52, 7.19], [7.44, 2.31, 7.12], [5.58, 7.73, 7.93], [1.79, 1.23, 7.79], [-0.04, 4.49, 7.96], [5.54, 1.3, 7.86], [3.69, 4.48, 8.02], [1.87, 7.73, 7.77], [7.39, 4.49, 7.9], [-0.2, 2.31, 9.4], [-1.93, 5.36, 9.29], [3.47, 2.42, 9.36], [1.86, 5.55, 9.48], [7.73, 2.43, 9.26], [5.49, 5.58, 9.48], [3.76, 8.85, 9.29], [7.29, 4.38, 10.27], [5.69, 7.79, 10.38], [1.68, 1.27, 10.04], [-0.14, 4.66, 10.47], [5.46, 0.23, 10.93], [3.66, 4.47, 10.56], [1.92, 7.79, 10.0], [7.54, 6.52, 10.94], [3.17, 0.12, 11.13], [1.58, 3.31, 10.92], [0.24, 6.88, 11.03], [5.85, 2.66, 10.89], [3.7, 6.88, 10.95], [9.36, 3.35, 10.97], [4.76, 8.32, 12.91], [6.33, 6.18, 12.89], [7.92, 3.92, 12.84], [2.01, 8.08, 12.71], [3.61, 5.79, 12.98], [5.16, 3.66, 12.87], [6.74, 1.4, 12.93], [0.86, 5.55, 12.93], [2.55, 3.44, 12.98], [4.12, 1.16, 12.99], [-1.86, 5.32, 12.88], [-0.27, 3.21, 12.88], [1.36, 0.92, 12.77], [6.22, 7.76, 14.99], [7.81, 5.49, 14.93], [9.41, 3.22, 14.89], [3.42, 7.53, 14.94], [5.09, 5.26, 15.0], [6.69, 3.0, 14.95], [0.72, 7.24, 14.94], [2.27, 4.99, 15.01], [3.95, 2.71, 15.01], [5.51, 0.42, 15.02], [-0.46, 4.73, 15.0], [1.14, 2.43, 14.94], [2.74, 0.22, 14.95], [4.75, 8.42, 17.09], [6.37, 6.2, 17.05], [8.0, 3.9, 17.06], [9.51, 1.7, 17.05], [3.59, 5.96, 16.96], [5.26, 3.66, 16.97], [6.8, 1.42, 17.08], [0.82, 5.66, 17.06], [2.43, 3.36, 16.96], [4.07, 1.13, 17.06], [-1.89, 5.4, 17.16], [-0.29, 3.14, 17.08], [10.66, 4.12, 17.05], [5.07, 1.66, 9.6]], "top_of_the_easiest_route_A": [[-1.89, 5.43, 21.04], [3.79, 1.95, 21.06], [1.66, 5.5, 21.06], [7.39, 1.99, 21.03], [5.8, 5.58, 21.06], [11.48, 2.16, 21.03], [9.28, 5.62, 21.03], [5.69, 7.6, 21.93], [11.17, 4.37, 21.52], [-0.04, 4.4, 21.93], [5.6, 1.03, 21.93], [3.75, 4.34, 21.36], [9.46, 1.16, 21.52], [7.53, 4.24, 21.52], [13.09, 3.25, 22.63], [1.9, 3.27, 22.48], [7.53, 0.05, 22.63], [5.6, 3.27, 22.48], [3.75, 6.48, 22.48], [9.39, 3.26, 22.49], [7.54, 6.47, 22.63], [6.15, 7.72, 19.24], [7.74, 5.47, 19.13], [9.39, 3.26, 19.7], [3.37, 7.49, 19.08], [4.96, 5.23, 18.98], [6.66, 3.1, 19.08], [8.29, 0.73, 19.13], [2.38, 4.94, 18.98], [3.91, 2.86, 18.98], [5.48, 0.58, 19.24], [-0.38, 4.73, 19.24], [1.21, 2.44, 19.08], [12.13, 3.57, 19.13], [-5.63, 5.44, 0.36], [0.0, 2.19, 0.36], [-1.88, 5.44, 0.12], [3.78, 2.19, 0.16], [1.88, 5.41, 0.17], [0.01, 8.7, 0.36], [5.62, 5.45, 0.16], [1.89, 7.56, 1.07], [7.48, 4.38, 1.07], [-3.71, 4.34, 0.96], [1.92, 1.13, 1.07], [-0.01, 4.4, 0.97], [-1.91, 7.58, 0.96], [3.76, 4.35, 0.95], [9.4, 3.27, 1.79], [-1.86, 3.3, 1.8], [-3.74, 6.5, 1.79], [1.88, 3.31, 1.77], [-0.02, 6.53, 1.8], [5.61, 3.25, 1.76], [3.8, 6.51, 1.77], [-3.74, 4.37, 3.29], [1.91, 1.13, 3.34], [0.02, 4.38, 3.29], [-1.86, 7.63, 3.29], [3.77, 4.37, 3.27], [1.9, 7.62, 3.34], [7.53, 4.38, 3.34], [3.78, 6.52, 4.05], [9.42, 3.29, 4.06], [-1.87, 3.3, 4.09], [-3.73, 6.54, 4.08], [1.9, 3.3, 4.06], [0.02, 6.53, 4.08], [5.65, 3.3, 4.05], [3.78, 8.7, 4.78], [0.02, 2.21, 4.8], [-1.86, 5.46, 4.85], [3.79, 2.21, 4.84], [1.9, 5.46, 4.86], [7.53, 2.21, 4.77], [5.65, 5.46, 4.86], [-1.89, 3.31, 6.37], [-3.67, 6.59, 6.36], [1.94, 3.31, 6.34], [0.04, 6.53, 6.37], [5.67, 3.33, 6.34], [3.78, 6.53, 6.34], [9.46, 3.33, 6.33], [5.62, 5.48, 7.21], [3.86, 8.71, 7.04], [0.03, 2.29, 7.09], [-1.84, 5.46, 7.16], [3.83, 2.25, 7.16], [1.93, 5.43, 7.2], [7.56, 2.22, 7.02], [5.7, 7.63, 7.98], [1.92, 1.14, 7.76], [0.04, 4.44, 7.98], [5.7, 1.14, 7.92], [3.79, 4.38, 8.04], [1.93, 7.66, 7.77], [7.55, 4.39, 7.8], [-0.05, 2.37, 9.33], [-1.84, 5.44, 9.4], [3.77, 2.24, 9.43], [1.94, 5.47, 9.49], [7.6, 2.22, 9.27], [5.63, 5.46, 9.49], [3.86, 8.73, 9.24], [7.6, 4.39, 10.03], [5.73, 7.61, 10.44], [1.73, 1.16, 9.96], [-0.0, 4.55, 10.47], [5.8, 1.13, 10.22], [3.78, 4.34, 10.61], [2.01, 7.73, 9.99], [7.63, 6.42, 10.95], [2.98, -0.06, 11.18], [1.72, 3.16, 10.9], [0.28, 6.82, 10.98], [5.94, 3.26, 10.92], [3.73, 6.74, 10.92], [9.36, 3.27, 10.96], [4.73, 8.25, 12.95], [6.31, 6.23, 12.91], [7.86, 3.96, 12.74], [1.99, 8.07, 12.72], [3.56, 5.8, 13.0], [5.11, 3.72, 13.01], [6.72, 1.45, 12.85], [0.81, 5.56, 12.92], [2.53, 3.43, 13.01], [4.07, 1.2, 13.12], [-1.96, 5.49, 12.29], [-0.26, 3.22, 12.87], [1.33, 0.96, 12.74], [6.26, 7.8, 14.98], [7.8, 5.51, 14.92], [9.37, 3.24, 14.87], [3.37, 7.53, 14.96], [5.08, 5.3, 15.02], [6.7, 3.0, 14.94], [0.68, 7.26, 14.92], [2.23, 4.99, 15.03], [3.9, 2.76, 15.08], [5.53, 0.45, 15.02], [-0.51, 4.76, 14.98], [1.11, 2.44, 14.95], [2.69, 0.21, 14.98], [4.75, 8.42, 17.09], [6.37, 6.23, 17.06], [7.98, 3.92, 17.04], [9.49, 1.72, 17.06], [3.57, 5.97, 16.97], [5.27, 3.68, 16.98], [6.79, 1.43, 17.09], [0.79, 5.67, 17.06], [2.39, 3.38, 16.98], [4.07, 1.12, 17.07], [-1.89, 5.42, 17.15], [-0.31, 3.16, 17.08], [10.63, 4.12, 17.06], [4.56, 0.56, 11.36]]}, "notes_on_the_results": {"doubts": ["For N as an interstitial, at the interface: its lowest form also has Co of the clean cell over 0.7 Å from any site, as when the guest pushes an atom aside or takes its place, or the other material flexes. Its routes don't pass that form, so its barriers assume equilibrium between the forms, and leaving it may take more.", "For N as an interstitial, at the interface: it probably lies lower just beyond the searched zone, so it may not stay at the interface.", "In PBEsol, no value that counts from the lowest state at the interface is given. Another form or spin state lies over 0.05 eV below r²SCAN's lowest there, in that method."]}, "run_times": ["search for forms and paths on the learned potential PET-MAD (158 atoms): 3,421 s on 16 vCPUs (Intel Xeon).", "r²SCAN relaxations of forms, paths and saddles in our DFT code, 17 runs (158 atoms): 12 to 171 s each on one H100.", "force constants on the learned potential PET-MAD, from which DFT's optimiser starts, 12 runs (158 atoms): 46 to 221 s each on 8 vCPUs (AMD EPYC, Intel Xeon).", "search for forms and paths on the learned potential PET-MAD, 14 runs (158 atoms): 1,481 to 2,920 s each on 8 vCPUs (AMD EPYC, Intel Xeon).", "r²SCAN single point, with a search for lower electronic states, in our DFT code, 12 runs (158 atoms): 58 to 89 s each on one H100.", "PBEsol stresses of the perfect crystal, for its lattice, in our DFT code (3 atoms): 6 s on 16 vCPUs (AMD EPYC).", "PBEsol single point, with a search for lower electronic states, in our DFT code, 4 runs (157 to 158 atoms): 31 to 44 s each on one H100.", "RPBE stresses of the perfect crystal, for its lattice, in our DFT code (3 atoms): 6 s on 16 vCPUs (AMD EPYC).", "RPBE single point, with a search for lower electronic states, in our DFT code, 4 runs (157 to 158 atoms): 31 to 42 s each on one H100.", "r²SCAN single point, with a search for lower electronic states, in our DFT code (157 atoms): 53 s on one H200.", "r²SCAN single point, with a search for lower electronic states, in our DFT code (96 atoms): 340 s on 8 vCPUs (AMD EPYC).", "PBEsol single point, with a search for lower electronic states, in our DFT code (96 atoms): 219 s on 8 vCPUs (AMD EPYC).", "RPBE single point, with a search for lower electronic states, in our DFT code (96 atoms): 174 s on 8 vCPUs (AMD EPYC)."]}